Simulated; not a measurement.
{"property": "how strain changes a hop's barrier", "host": "zinc-blende BN", "formula": "BN", "defect": "an interstitial Ar", "symbol": "Ar_i", "method": "Plane-wave PAW DFT, in a supercell of 256 sites with one k-point away from Γ, Gaussian smearing of 0.01 eV and no symmetry, at 0 K and without vibrations, dispersion or spin–orbit coupling. The starts are the lowest form and the highest saddle of the lowest path for long-range travel that a search with elastic bands had found in r²SCAN, without strain and with an older build. r²SCAN relaxed the atoms to 0.005 eV/Å without strain, and to 0.01 at each strain of the series. The saddle, to twice those forces, came from a minimum-mode search that tested its curvature and order once but not its ends, and was mostly followed by relaxations across that mode and our own Newton steps along it. HSE06 and PBEsol each moved the atoms again, without strain. Each method has its own lattice and elastic constants, and its cutoff's middle is 570 eV in r²SCAN, 510 eV in HSE06 and 510 eV in PBEsol. Each relaxed cell was searched for lower electronic states. A strained one starts from the unstrained structure and magnetic order, so another form may come lower under strain. Dipoles come from the stress less the perfect supercell's, averaged over the defect's own symmetry.", "known_error": "This kind missed its check against measurements. The main methods missed five measured migration volumes, all small, by 93% of their mean size on average. Only one was in a host with a gap, germanium, where r²SCAN has the right sign but over twice the size. No saddle's anisotropy was checked. A migration volume can depend on the supercell's size, mostly in oxides and Ge. In r²SCAN a larger supercell changed 13 of 77 migration volumes by over 10% and 0.5 Å³, with a median of 19% among those. Ten of them were among the 32 in oxides, and two among the five in Ge.", "definitions": "Strain and stress are positive in tension. The conventional cell's a lies along x and its b in the plane of x and y, and tensors are listed as xx, yy, zz, yz, xz and xy. The elastic dipole is minus the formation energy's slope in the strain, with the atoms' chemical potentials fixed. The relaxation volume is that energy's slope in the pressure, where 1 Å³ is 6.24 meV/GPa. It's the crystal's change of volume at a fixed number of sites. An atom's listed neighbours are only its nearest, and may leave out bonds that are over about a tenth longer. The barrier is the saddle's energy over the lowest form's, which needn't lie beside it, and leaves out the defect's formation. The migration dipole is the saddle's less the mean over the lowest form's orientations, and a positive migration volume means that pressure raises the barrier. Under biaxial strain the crystal is a film on the named plane with a free face, and under uniaxial stress a bar along the named direction with free sides, both by linear elasticity. Slopes are for the printed orientation under each equivalent plane or direction. The series takes at each sign the one that lowers the energy most, as if the defect could turn, and does so for the form and the saddle separately, so it gives the easiest copy of this hop, which needn't be enough for long-range travel. The barrier's slopes hold only while a strain splits the lowest form's orientations by less than kT.", "notes": ["Another saddle on the path lay within 0.15 eV of this one, and could become the highest under strain.", "Another form lay within 0.15 eV of the lowest, and could fall below it under strain.", "This charge needn't be the stable one at a given Fermi level."], "host_crystal": {"space_group": "F-43m", "a_b_c_Å": {"r²SCAN": [3.61, 3.61, 3.61], "HSE06": [3.596, 3.596, 3.596], "PBEsol": [3.606, 3.606, 3.606]}, "volume_per_atom_Å3": {"r²SCAN": 5.88, "HSE06": 5.81, "PBEsol": 5.86}, "bulk_modulus_GPa": {"r²SCAN": 390, "HSE06": 404, "PBEsol": 386}, "elastic_constants_in_r²SCAN_GPa": {"C11": 823, "C12": 174, "C44": 467}, "band_gap_eV": {"r²SCAN": 5.0, "HSE06": 5.8, "PBEsol": 4.29}, "gap_under_pressure_meV_per_GPa": {"r²SCAN": 3.3, "HSE06": 3.3, "PBEsol": 2.7}}, "lowest_form": {"charge": 0, "net_spin_μB": 0, "structure_in_r²SCAN": {"point_group_within_0.04_Å": "3m", "in_words": "One Ar lies between the sites, with 1 B at 1.56 Å and 1 N at 1.72 Å. One N lies between the sites, with 3 B at 1.51 Å and 1 Ar at 1.72 Å. One B lies between the sites, with 1 Ar at 1.56 Å and 3 N at 1.56 Å. A site of N, which in the perfect crystal has 4 neighbours at a mean 1.56 Å, is empty, with 3 B at 1.69 Å from its middle. A site of B, which in the perfect crystal has 4 neighbours at a mean 1.56 Å, is empty, with 3 N at 1.75 Å from its middle.", "nearest_atoms_Å": ["N -0.96 0.96 0.96", "B 0.93 -0.93 -0.93", "Ar 0.03 -0.03 -0.03", "B -1.52 -0.33 1.52", "B 0.33 1.52 1.52", "B -1.52 1.52 -0.33", "N 1.54 -1.54 0.38", "N -0.38 -1.54 -1.54", "N 1.54 0.38 -1.54"]}, "Bader_charges_and_volumes_in_r²SCAN": "Ar -0.27 e and 10.2 Å³; N -2.01 e and 8.2 Å³; B +2.07 e and 1.8 Å³; the perfect host's B +2.26 e and 1.5 Å³; the perfect host's N -2.26 e and 10.3 Å³", "elastic_dipole_eV": {"r²SCAN": [48.4, 48.4, 48.4, 28.4, -28.4, -28.4], "HSE06": [47.9, 47.9, 47.9, 28.3, -28.3, -28.3], "PBEsol": [45.4, 45.4, 45.4, 27.1, -27.1, -27.1]}, "relaxation_volume_Å3": {"r²SCAN": 19.8, "HSE06": 19.0, "PBEsol": 18.8}}, "saddle": {"charge": 0, "net_spin_μB": 0, "structure_in_r²SCAN": {"point_group_within_0.04_Å": "m", "in_words": "One Ar has 1 B at 1.58 Å and 1 N at 1.84 Å, and lies 0.69 Å from a site of N, which in the perfect crystal has 4 neighbours at a mean 1.56 Å. One B lies between the sites, with 3 N at 1.54 to 1.55 Å and 1 Ar at 1.58 Å. One N lies between the sites, with 2 B at 1.48 Å, 1 B at 1.72 Å and 1 Ar at 1.84 Å. A site of B, which in the perfect crystal has 4 neighbours at a mean 1.56 Å, is empty, with 1 Ar at 0.88 Å and 3 N at 1.68 to 1.72 Å from its middle. The host's other largest moves are N by 0.34 Å, N by 0.34 Å, B by 0.31 Å and B by 0.31 Å.", "nearest_atoms_Å": ["B 0.91 -0.77 -0.77", "N -1.39 1.00 1.00", "Ar 0.01 0.15 0.15", "B -1.58 1.61 -0.34", "B -1.58 -0.34 1.61", "N 1.54 0.46 -1.44", "N 1.54 -1.44 0.46", "N -0.36 -1.41 -1.41", "B -3.00 1.43 1.43", "N -2.38 0.44 2.62", "N -2.38 2.62 0.44"]}, "Bader_charges_and_volumes_in_r²SCAN": "Ar -0.24 e and 10.5 Å³; B +2.19 e and 1.5 Å³; N -1.97 e and 8.3 Å³", "elastic_dipole_eV": {"r²SCAN": [42.2, 54.3, 54.3, 11.3, -21.8, -21.8], "HSE06": [41.2, 54.4, 54.4, 10.7, -21.5, -21.5], "PBEsol": [39.8, 51.4, 51.4, 9.4, -20.2, -20.2]}, "relaxation_volume_Å3": {"r²SCAN": 20.6, "HSE06": 19.8, "PBEsol": 19.7}}, "hop": {"largest_moves_between_its_ends": "N by (0.8, 0.1, 0.1) Å", "barrier_eV": {"r²SCAN": 1.13, "HSE06": 1.19, "PBEsol": 1.12}, "migration_dipole_eV": {"r²SCAN": [-6.1, 5.9, 5.9, 11.3, -21.8, -21.8], "HSE06": [-6.7, 6.4, 6.4, 10.7, -21.5, -21.5], "PBEsol": [-5.6, 6.0, 6.0, 9.4, -20.2, -20.2]}, "migration_volume_Å3": {"r²SCAN": 0.8, "HSE06": 0.8, "PBEsol": 0.9}, "slopes_of_the_barrier": {"meV_per_%_of_biaxial_strain": {"(0 0 1), (0 1 0)": {"r²SCAN": 27, "HSE06": 31, "PBEsol": 24}, "(1 0 0)": {"r²SCAN": -145, "HSE06": -158, "PBEsol": -147}}, "meV_per_%_of_strain_under_uniaxial_stress": {"[1 1 0], [1 0 1]": {"r²SCAN": 230, "HSE06": 228, "PBEsol": 211}, "[1 -1 0], [1 0 -1]": {"r²SCAN": -203, "HSE06": -197, "PBEsol": -188}, "[0 1 1]": {"r²SCAN": -185, "HSE06": -186, "PBEsol": -167}, "[0 1 -1]": {"r²SCAN": 40, "HSE06": 26, "PBEsol": 19}}}, "classical_rates_with_an_assumed_prefactor_of_1e13_per_s": {"at_400_°C": {"log10_of_hops_per_s": {"r²SCAN": 4.5, "HSE06": 4.1, "PBEsol": 4.6}, "factor_at_1_GPa_of_pressure": {"r²SCAN": 0.92, "HSE06": 0.92, "PBEsol": 0.91}, "range_of_the_methods_in_decades": 0.6}}}, "agreement_of_the_methods": "Each of the defect's volumes and slopes has 3 methods. Of the 9 that aren't close to zero, they agree on every sign, and their range is a median 9% of the largest size.", "series_in_r²SCAN": {"hydrostatic_pressure": {"volume_change_%": [-1.5, 0.0, 1.5], "pressure_GPa": [6.04, 0.0, -5.69], "lowest_form": {"change_in_formation_energy_meV": [733, 0, -719], "mean_distance_from_Ar_to_its_1_nearest_B_Å": [1.561, 1.564, 1.568]}, "saddle": {"change_in_formation_energy_meV": [762, 0, -746], "mean_distance_from_Ar_to_its_1_nearest_B_Å": [1.581, 1.585, 1.589]}, "barrier_eV": [1.162, 1.133, 1.106]}, "biaxial_strain_on_(0 0 1)_unless_another_is_named": {"strain_%": [-2.0, -1.0, 0.0, 1.0, 2.0], "stress_GPa": [-19.91, -9.59, 0.0, 8.9, 17.17], "volume_change_per_unit_strain": 1.58, "lowest_form": {"change_in_formation_energy_meV": [1549, 768, 0, -758, -1506], "mean_distance_from_Ar_to_its_1_nearest_B_Å": [1.557, 1.561, 1.564, 1.568, 1.572]}, "saddle": {"plane": ["(0 0 1)", "(0 0 1)", null, "(1 0 0)", "(1 0 0)"], "change_in_formation_energy_meV": [1489, 739, 0, -911, -1824], "mean_distance_from_Ar_to_its_1_nearest_B_Å": [1.578, 1.581, 1.585, 1.588, 1.592]}, "barrier_eV": [1.073, 1.103, 1.133, 0.98, 0.815]}, "uniaxial_stress_along_[1 1 0]_unless_another_is_named": {"strain_%": [-1.0, 0.0, 1.0], "stress_GPa": [-9.6, 0.0, 8.99], "volume_change_per_unit_strain": 0.79, "lowest_form": {"direction": ["[1 1 0]", null, "[1 -1 0]"], "change_in_formation_energy_meV": [97, 0, -659], "mean_distance_from_Ar_to_its_1_nearest_B_Å": [1.564, 1.564, 1.568]}, "saddle": {"direction": ["[1 1 0]", null, "[1 -1 0]"], "change_in_formation_energy_meV": [150, 0, -580], "mean_distance_from_Ar_to_its_1_nearest_B_Å": [1.586, 1.585, 1.59]}, "barrier_eV": [1.186, 1.133, 1.213]}}, "run_times": ["r²SCAN relaxation and search for lower states of the perfect supercell, in the DFT code (256 atoms): 100 s on 8 vCPUs (AMD EPYC).", "r²SCAN relaxation and search for lower states, in the DFT code (257 atoms): 201 s on 8 vCPUs (AMD EPYC 9755).", "r²SCAN relaxations and searches for lower states under strain of the perfect supercell, in the DFT code, 5 runs (256 atoms): 153 to 431 s each on 8 vCPUs (AMD EPYC).", "r²SCAN relaxations and searches for lower states under strain, in the DFT code (257 atoms): 1,060 s on 8 vCPUs (AMD EPYC 9755).", "r²SCAN saddle search and search for lower states, in the DFT code (257 atoms): 753 s on 8 vCPUs (AMD EPYC 9755).", "r²SCAN saddle searches and searches for lower states under strain, in the DFT code (257 atoms): 1,403 s on 8 vCPUs (AMD EPYC 9755).", "HSE06 relaxation and search for lower states of the perfect supercell, in the DFT code (256 atoms): 29 s on one H200.", "HSE06 relaxation and search for lower states, in the DFT code (257 atoms): 27 s on one H100.", "HSE06 saddle search and search for lower states, in the DFT code (257 atoms): 34 s on one H100.", "PBEsol relaxation and search for lower states of the perfect supercell, in the DFT code (256 atoms): 63 s on 8 vCPUs (AMD EPYC).", "PBEsol relaxation and search for lower states, in the DFT code (257 atoms): 112 s on 8 vCPUs (AMD EPYC 9755).", "PBEsol saddle search and search for lower states, in the DFT code (257 atoms): 165 s on 8 vCPUs (AMD EPYC 9755)."]}